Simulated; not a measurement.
{"formula": "BaPd5Ge3", "space_group": "Cmcm", "property": "optical response and colour of a metal", "method": {"name": "r²SCAN", "program": "dft", "known_error": "In our tests on 21 metals, its reflectance near 633 nm missed the measured one by 4 percentage points in the median, but by 19 to 28 in copper, TiN and AuAl₂, and in an earlier test by 38 in VN."}, "notes": ["The spectrum is that of independent particles, without local fields or spin–orbit coupling. The free electrons' damping isn't calculated, but taken as 0.1 eV. The transitions between bands are smeared by 0.1 eV, and their lifetimes, which would smooth peaks and dips, are left out.", "A reflectance is a flat surface's at normal incidence, and the colour is that of its mirror reflection in daylight. They and ε are means over polarisations. The film is free-standing and has that mean ε, and the sunlight is AM1.5G. The sphere is far smaller than the wavelength, and a value for a range is a mean over photon energy.", "The lowest plasmon is taken as the first energy at which ε₁ rises through zero with an ε₂ under 2, or under 5 if that zero is sharp. The strongest peak of energy loss can lie far higher. Over 8 eV ε₁ often grazes zero, so the plasmon can be many eV wide, and another zero could have counted. Its energy hasn't been tested against measurement."], "values": {"unscreened_plasma_energy_of_free_electrons_eV": 3.16, "least_unscreened_plasma_energy_over_polarisations_eV": 2.77, "polarisation_of_plasmon_and_onset": "along a", "lowest_plasmon_eV": 12.15, "interband_onset_eV": null, "reflectance_percent": {"450 nm": 50, "550 nm": 55, "633 nm": 56, "650 nm": 56}, "permittivity_at_633_nm": {"ε1": -3.0, "ε2": 16}, "interband_ε2": {"0.5 eV": 59, "0.75 eV": 55, "1 eV": 35, "1.25 eV": 31, "1.5 eV": 24, "2 eV": 16, "3 eV": 9.8, "5 eV": 5.9}, "plasmonic_quality_−ε1/ε2_at_633_nm": 0.18, "colour_CIELAB": {"L*": 79, "a*": 0, "b*": 5, "C*": 5}, "sunlight_absorbed_by_an_opaque_piece_percent": 41, "daylight_through_a_10_nm_film_percent": 29, "width_of_hyperbolic_range_eV": 0.0, "absorption_of_a_small_sphere_in_water_um2_per_um3": {"400 to 700 nm": 21, "700 to 1350 nm": 5.4}, "mean_interband_ε2_from_800_to_2500_nm": 40}, "structure": {"cell": {"a": 3.982, "b": 13.08, "c": 12.999}, "sites": [["Ba", "4c", 0, 0.1586, 0.25], ["Pd", "4a", 0, 0, 0], ["Pd", "8f", 0, 0.1995, 0.568], ["Pd", "8f", 0, 0.4472, 0.1443], ["Ge", "4c", 0, 0.8878, 0.25], ["Ge", "8f", 0, 0.3816, 0.5362]], "relaxed_in": "r²SCAN", "starting_structure": "a calculated one from the Alexandria database"}, "ground_state": {"method": "r²SCAN", "program": "dft", "energy_above_hull_meV_per_atom": 0, "magnetic_order": "none"}, "notes_on_the_results": {"notes": ["The free electrons' plasma energy is 3.16 eV (3.7 along a, 2.8 along b and 3.0 along c). The plasmon is given for light polarised along a, where the crystal conducts best. That polarisation's ε₁ first rises through zero at 5.29 eV, but with an ε₂ of 4.7 that is too damped to count as a plasmon. With such a loss a zero counts only if its width is under a fifth of its energy, and this one's width is 4.83 eV. The lowest zero that is sharp, or has little loss, is the plasmon at 12.15 eV.", "For light polarised along a, the ε₂ of the transitions between bands is already over 1 at 0.3 eV, the lowest energy that is looked at, so no onset is given. A clear window, in which it stays under 1 just above the plasmon, is looked for only where the plasmon lies under 5 eV.", "At 633 nm, by axis, ε is −5.6 + 18i along a, −6.3 + 13i along b and 2.9 + 18i along c. Depending on the polarisation, it reflects 59% along a, 59% along b and 50% along c, a contrast of 9 points.", "The absorption of a small sphere of it in water has no strong, clear peak between 0.5 and 5 eV, but rises to 63 μm² per μm³ by 5 eV. The sphere's plasmon needs ε₁ near −3.5 and a small ε₂.", "From 3.93 eV to 5.29 eV, ε₁ is negative for one polarisation and positive for another, and that is the widest of several such stretches. But to count as hyperbolic it has to be larger in size than ε₂ in both, and no such range is 0.05 eV wide. Within that stretch it comes nearest at 4.68 eV, where ε is −0.70 + 5.5i along a, 1.8 + 6.0i along b and 1.2 + 5.6i along c."]}, "run_times": {"this_property": ["r²SCAN single point with independent-particle optics (18 atoms, 192 k-points, 302 bands, k·p interpolation between the k-points): 65 s on 16 vCPUs (AMD EPYC)."]}}